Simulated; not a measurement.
{"series": "Selective deposition: a molecule's loss from a layer of each inhibitor on bare CoSi₂(111), ending in a Si–Co–Si trilayer, by heat", "what_changes": "the inhibitor", "about": "These values are gathered from the members' own records, and the series may have further members that aren't given here. A pair of members is compared in the methods that have both. The methods disagree on it if two put it in opposite orders, each by more than any stated margin, and it's otherwise too close to tell if one is within that margin. Signs are counted likewise. A percentage is null where the mean size is within the margin. Agreement between methods doesn't show that they're right.", "quantities": [{"quantity": "the energy of the fastest reaction's top, from the reactants, in eV", "methods_and_checks": ["Each member is the first loss from one small, full layer, of a molecule from its better-held half (or of the nearest pairs, for a disulfide). A molecule's going back as it came is left out of the losses by heat. Which sorts were searched depends on what lies near those molecules, such as a proton of the face's, so a difference between members may be their packings' doing. A lower path, or another reaction altogether, may exist. Plane-wave PAW DFT on slabs in the DFT code. Learned potentials proposed the structures, r²SCAN+rVV10 converged them, and any other method is a single point on those. Energies have no zero-point terms. The fastest of the searched reactions is taken for each member, by transition-state theory at 250 °C and 10 Pa, so its sort can change along the series. No rate can exceed the gas's collisions with a site. A star marks what is bound to the surface, and an amorphous face is one small patch, whose sites may not be typical. A product can fall back until its by-product leaves, or until a further step uses it up, which is assumed to take a second. An H atom that splits off an arriving molecule on a metal is assumed not to return. This method's transition states missed our check against measurements: r²SCAN+rVV10 put 18 of 19, mostly of small molecules on silicon and metals, lower against the gas than experiments do, and was off by 0.38 eV on average (76% of their mean size, or 3.7 decades in a rate at 250 °C), and rev-vdW-DF2 by 0.30 eV (59%). A second check judged r²SCAN+rVV10's mean errors by pass marks that we fixed beforehand. Its measurements are mostly of small molecules, and its desorptions mostly of weakly bound ones, near 200 K. The 55 free-energy barriers to desorption from metals were 22% off, mostly too high, which passes, but is no better than guessing one value for all (rev-vdW-DF2 was 30% off, mostly too low, and misses). Without Au and Ag r²SCAN+rVV10's error is 32%, which would miss. The 31 on bare oxides and graphite were 18% off, which passes (rev-vdW-DF2 was 29% off, and misses). The 20 prefactors of desorption were 1.5 decades off, mostly too high, which only just passes, but is no better than guessing one value for all. The 16 free-energy barriers to a first reaction on metals were 26% off, mostly too low, which misses (rev-vdW-DF2 was 26% off, mostly too low, and misses). The 14 free-energy barriers to a layer's decomposition on metals were 51% off, mostly too high, which misses, and is no better than guessing one value for all (rev-vdW-DF2 was 50% off, and misses). The worst was four times too high, in a perfect layer that left its fragments no free site, and 3 more layers gave no value. The 10 chances that a precursor reacts at a collision were 4.2 decades off, too high in 8, which misses, and is no better than guessing one value for all (rev-vdW-DF2 was 4.0 decades off, too high in 8, and misses). About half of those references are our estimates from the dose that saturates a face, whereas the calculation is for its best site. The 12 chances that H₂ or CH₄ reacts at a collision with a metal were 1.6 decades off, too high in 12, which passes (rev-vdW-DF2 was 1.0 decades off, too high in 10, and passes). The 43 full layers' densities were 27% off, which misses. On metals the outcome was right for 42 of 43 molecules that react on heating, and 18 of 27 that leave whole, which misses. Another 5 of its slowest cases hadn't ended. No rate was checked for a precursor of Mo, Ru or Hf, on a native oxide, or for any precursor on a layer. These are calculated steps on ideal slabs, and no forecast of whether or where a film grows, even where the methods agree. A rule that we built on such steps called 22 of 50 published cases of selective deposition rightly (44%), where always saying “no selectivity” gets 25."], "members": [{"member": "BuSH [butanethiol]", "note": "C₄H₉S* → C₄H₉* + S*. The layer is crowded, in that its weakest molecule gains 0.6 eV less than a lone one in r²SCAN+rVV10. Any one molecule's loss can relieve that, so a fast loss may only thin the layer. In C₄H₉S* → C₄H₉* + S* nothing was followed to the gas. Its products lie where the path ended, which may be far above their lowest places. So the molecule may decompose nearly as fast as it crosses that top.", "r²SCAN+rVV10": 1.59, "rev-vdW-DF2": 1.39, "optB88-vdW": 1.34}, {"member": "SiMe₃(NMe₂) [(dimethylamino)trimethylsilane]", "note": "C₅H₁₄NSi* → CH₃* + C₄H₁₁NSi*. In C₅H₁₄NSi* → CH₃* + C₄H₁₁NSi* nothing was followed to the gas. Its products lie where the path ended, which may be far above their lowest places. So the molecule may decompose nearly as fast as it crosses that top. Only the scission of one of each molecule's Si–C bonds was searched. Its other bonds may part far sooner.", "r²SCAN+rVV10": 2.49, "rev-vdW-DF2": 2.47, "optB88-vdW": 2.62}], "agreement": {"margin": 0.03, "all methods": {"on_each_member's_sign": {"agree": 2, "disagree": 0}, "on_each_pair's_order": {"agree": 1, "disagree": 0}}, "rev-vdW-DF2 against r²SCAN+rVV10": {"on_each_member's_sign": {"agree": 2, "disagree": 0}, "on_each_pair's_order": {"agree": 1, "disagree": 0}, "mean_difference": -0.11, "mean_absolute_difference_as_percent_of_the_mean_size": 5.4, "mean_absolute_difference_in_changes_between_members_as_percent_of_their_mean_size": 20.0}, "optB88-vdW against r²SCAN+rVV10": {"on_each_member's_sign": {"agree": 2, "disagree": 0}, "on_each_pair's_order": {"agree": 1, "disagree": 0}, "mean_difference": -0.06, "mean_absolute_difference_as_percent_of_the_mean_size": 9.3, "mean_absolute_difference_in_changes_between_members_as_percent_of_their_mean_size": 42.2}}}, {"quantity": "the fastest reaction's effective free-energy barrier G at 250 °C, in eV, such that its rate for a site is (kT/h) exp(−G/kT)", "methods_and_checks": ["Each member is the first loss from one small, full layer, of a molecule from its better-held half (or of the nearest pairs, for a disulfide). A molecule's going back as it came is left out of the losses by heat. Which sorts were searched depends on what lies near those molecules, such as a proton of the face's, so a difference between members may be their packings' doing. A lower path, or another reaction altogether, may exist. Plane-wave PAW DFT on slabs in the DFT code. Learned potentials proposed the structures, r²SCAN+rVV10 converged them, and any other method is a single point on those. Energies have no zero-point terms. The fastest of the searched reactions is taken for each member, by transition-state theory at 250 °C and 10 Pa, so its sort can change along the series. No rate can exceed the gas's collisions with a site. A star marks what is bound to the surface, and an amorphous face is one small patch, whose sites may not be typical. A product can fall back until its by-product leaves, or until a further step uses it up, which is assumed to take a second. An H atom that splits off an arriving molecule on a metal is assumed not to return. This method's transition states missed our check against measurements: r²SCAN+rVV10 put 18 of 19, mostly of small molecules on silicon and metals, lower against the gas than experiments do, and was off by 0.38 eV on average (76% of their mean size, or 3.7 decades in a rate at 250 °C), and rev-vdW-DF2 by 0.30 eV (59%). A second check judged r²SCAN+rVV10's mean errors by pass marks that we fixed beforehand. Its measurements are mostly of small molecules, and its desorptions mostly of weakly bound ones, near 200 K. The 55 free-energy barriers to desorption from metals were 22% off, mostly too high, which passes, but is no better than guessing one value for all (rev-vdW-DF2 was 30% off, mostly too low, and misses). Without Au and Ag r²SCAN+rVV10's error is 32%, which would miss. The 31 on bare oxides and graphite were 18% off, which passes (rev-vdW-DF2 was 29% off, and misses). The 20 prefactors of desorption were 1.5 decades off, mostly too high, which only just passes, but is no better than guessing one value for all. The 16 free-energy barriers to a first reaction on metals were 26% off, mostly too low, which misses (rev-vdW-DF2 was 26% off, mostly too low, and misses). The 14 free-energy barriers to a layer's decomposition on metals were 51% off, mostly too high, which misses, and is no better than guessing one value for all (rev-vdW-DF2 was 50% off, and misses). The worst was four times too high, in a perfect layer that left its fragments no free site, and 3 more layers gave no value. The 10 chances that a precursor reacts at a collision were 4.2 decades off, too high in 8, which misses, and is no better than guessing one value for all (rev-vdW-DF2 was 4.0 decades off, too high in 8, and misses). About half of those references are our estimates from the dose that saturates a face, whereas the calculation is for its best site. The 12 chances that H₂ or CH₄ reacts at a collision with a metal were 1.6 decades off, too high in 12, which passes (rev-vdW-DF2 was 1.0 decades off, too high in 10, and passes). The 43 full layers' densities were 27% off, which misses. On metals the outcome was right for 42 of 43 molecules that react on heating, and 18 of 27 that leave whole, which misses. Another 5 of its slowest cases hadn't ended. No rate was checked for a precursor of Mo, Ru or Hf, on a native oxide, or for any precursor on a layer. These are calculated steps on ideal slabs, and no forecast of whether or where a film grows, even where the methods agree. A rule that we built on such steps called 22 of 50 published cases of selective deposition rightly (44%), where always saying “no selectivity” gets 25."], "members": [{"member": "BuSH [butanethiol]", "note": "C₄H₉S* → C₄H₉* + S*. In r²SCAN+rVV10 that rate is 10^-1.4 s⁻¹. The layer is crowded, in that its weakest molecule gains 0.6 eV less than a lone one in r²SCAN+rVV10. Any one molecule's loss can relieve that, so a fast loss may only thin the layer. In C₄H₉S* → C₄H₉* + S* nothing was followed to the gas. Its products lie where the path ended, which may be far above their lowest places. So the molecule may decompose nearly as fast as it crosses that top.", "r²SCAN+rVV10": 1.5, "rev-vdW-DF2": 1.3, "optB88-vdW": 1.25}, {"member": "SiMe₃(NMe₂) [(dimethylamino)trimethylsilane]", "note": "C₅H₁₄NSi* → CH₃* + C₄H₁₁NSi*. In r²SCAN+rVV10 that rate is 10^-10.9 s⁻¹. In C₅H₁₄NSi* → CH₃* + C₄H₁₁NSi* nothing was followed to the gas. Its products lie where the path ended, which may be far above their lowest places. So the molecule may decompose nearly as fast as it crosses that top. Only the scission of one of each molecule's Si–C bonds was searched. Its other bonds may part far sooner.", "r²SCAN+rVV10": 2.48, "rev-vdW-DF2": 2.46, "optB88-vdW": 2.61}], "agreement": {"margin": 0.05, "all methods": {"on_each_member's_sign": {"agree": 2, "disagree": 0}, "on_each_pair's_order": {"agree": 1, "disagree": 0}}, "rev-vdW-DF2 against r²SCAN+rVV10": {"on_each_member's_sign": {"agree": 2, "disagree": 0}, "on_each_pair's_order": {"agree": 1, "disagree": 0}, "mean_difference": -0.11, "mean_absolute_difference_as_percent_of_the_mean_size": 5.5, "mean_absolute_difference_in_changes_between_members_as_percent_of_their_mean_size": 18.4}, "optB88-vdW against r²SCAN+rVV10": {"on_each_member's_sign": {"agree": 2, "disagree": 0}, "on_each_pair's_order": {"agree": 1, "disagree": 0}, "mean_difference": -0.06, "mean_absolute_difference_as_percent_of_the_mean_size": 9.5, "mean_absolute_difference_in_changes_between_members_as_percent_of_their_mean_size": 38.8}}}]}